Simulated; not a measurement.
{"formula": "Fr3NbTeS3", "space_group": "R3m", "property": "refractive index and optical absorption", "method": {"name": "r²SCAN+rVV10 by independent particles, moved to HSE06's gap, without excitons, local fields, phonons or spin–orbit coupling", "program": "dft", "known_error": "In our tests on 54 crystals with direct gaps over 1.2 eV, it missed the refractive index measured below the gap by 3% on average, while Abbe numbers were about a quarter too high, and absorption near the edge was often only half the measured."}, "notes": ["If p, d or f levels of Te form a band edge, spin–orbit coupling mixes them, which can brighten a weak or forbidden transition, though not one that parity forbids.", "The onsets share the error of HSE06's gap. In our tests on 150 semiconductors to which it gave 1 to 4 eV, HSE06 missed the measured gap by 0.3 eV on average, and was up to about 1 eV too narrow in ionic ones.", "Coordinates of k are in the reciprocal axes of the conventional cell.", "The remaining notes are on the crystal's structure and ground state.", "Nearly all the compounds of Fr from which the hull is built are copies of like elements' compounds, so a missing competing phase is likelier than usual.", "The gap in r²SCAN+rVV10 is typically 20 to 30% too narrow, by our tests.", "With spin–orbit coupling a gap in r²SCAN+rVV10 is usually too narrow, so it needn't be nearer the real one than the gap without."], "caution": "Some of these results are doubtful; see the notes after them.", "structure": {"cell": {"a": 11.124, "c": 8.878}, "sites": [["Fr", "9b", 0.1402, 0.8598, 0], ["Nb", "3a", 0, 0, 0.6139], ["Te", "3a", 0, 0, 0.3116], ["S", "9b", 0.2228, 0.7772, 0.3682]], "relaxed_in": "r²SCAN+rVV10", "starting_structure": "a guess, made by putting other elements into another crystal's structure, with its cell estimated from like compounds, by learned potentials and a fit to DFT's volumes"}, "values": {"refractive_index_at_long_wavelengths": 2.15, "electronic_permittivity": 4.61, "refractive_index_at_589_nm": 2.31, "refractive_index_at_589_nm_by_polarisation": {"across c": 2.27, "along c": 2.38}, "birefringence_at_long_wavelengths": 0.058, "birefringence_at_589_nm": 0.114, "abbe_number": 7.8, "onset_of_direct_absorption_at_1_per_μm_eV": 3.01, "onset_above_band_gap_eV": 0.06, "onset_of_direct_absorption_at_10_per_μm_eV": 3.14, "direct_absorption_at_589_nm_per_μm": 0, "efficiency_of_an_ideal_solar_cell_0.5_μm_thick_by_direct_absorption_percent": 4.3}, "ground_state": {"method": "r²SCAN+rVV10", "program": "dft", "energy_above_hull_meV_per_atom": 45, "magnetic_order": "none"}, "notes_on_the_results": {"notes": ["Every transition is moved up by 0.53 eV, which makes the least direct gap 3.01 eV, as in HSE06. The band gap in HSE06 is 2.95 eV, and without phonons nothing is absorbed between the two.", "The transition across r²SCAN+rVV10's least direct gap, at the zone-boundary point k = (0, 1, 0.5), is weak: its Kane energy 2|p|²/m is 0.84 eV, as a mean over polarisations (0.39 across c and 1.7 along c). Several states lie at each end, and the Kane energy is summed over those at one end. The first transition at that point whose mean Kane energy is 1 eV or more lies 0.86 eV higher.", "Up to 10 eV, the mean ε₂, smoothed by 0.1 eV, has 6 peaks, of which the lowest in energy and the most prominent are 5.8 at 3.5 eV, 5.7 at 4.6 eV, 4.6 at 5.5 eV and 5.2 at 6.4 eV.", "Sunlight (AM1.5G) offers 2.1 mA/cm² above the band gap of 2.95 eV, of which a film 500 nm thick on a mirror, with no reflection at its front, absorbs 1.8 by direct transitions. With only the radiative loss of a perfect absorber with that gap, a film's efficiency would be 4.3%.", "Spin–orbit coupling, which is left out, narrows the least direct gap by 0.19 eV, and may move the onsets by as much."]}, "run_times": {"this_property": ["HSE06 single point with band energies (8 atoms, 28 k-points, bands at 2 k-points): 45 s on 16 vCPUs (Intel Xeon).", "r²SCAN+rVV10 single point with independent-particle optics, 2 runs (8 atoms, 4×4×4 k-mesh): 44 s (1 k-point for the optics, 23 empty bands) and 8.8 min (59 empty bands, k·p interpolation between the k-points) on 4 vCPUs (Intel Xeon).", "Together these used 50 vCPU-minutes."]}}